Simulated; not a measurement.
{"material": "amorphous SiO₂/largely crystalline HfO₂ with an oxide layer of 75% In and 25% Ho", "family": "dipole layers between amorphous silica and largely crystalline hafnia", "design": {"dopant": "Ho", "codopant": "In", "share": 75}, "added_cations_1e14_per_cm2": {"Ho": 1.81, "In": 5.44}, "method": "Learned potentials made this structure. NEP89 quenched the two films, and PET-MAD relaxed them, and then, with every mass set to 25 u, melted the middle of the stack at 5000 K, held it at 3200 K for 4.5 ps, cooled it to 1400 K in 9 ps and then to 100 K, and relaxed it. r²SCAN in our DFT code at 500 eV (PAW, Γ point, dipole correction) then relaxed it for up to 12 steps, towards 0.12 eV/Å. Atoms tagged 0 stayed where the potentials put them, and those tagged 2 moved as one body. The undoped stacks' and crystalline oxides' values were calculated beforehand in our DFT code, with the same PAW files. A threshold shift is the vacuum step of a blank, which is the same stack with a layer of HfO₂, less this stack's. The learned potential is poor for open 4f shells, so it melted Y in place of Ho, and only the DFT relaxation tells the two apart. There Ho is trivalent, with its 4f electrons held in the core, so their levels are left out of the gap.", "check_against_measurements": "This method missed its check: for six elements, differences between mean shifts were 0.32 V off, where 0.25 was allowed and predicting no change gives 0.44. That supports a large change's direction, and not its size. The other quantities are unchecked. No measured shift was compared for Ho. No measured shift was compared for In.", "limits": "There is no silicon channel, gate metal or fixed charge, and the layer was put at the interface by hand. The potentials have no explicit long-range electrostatics. PET-MAD's energies favour large dipoles more than r²SCAN's do, so it probably exaggerates differences between layers. The slab's free faces can set its gap. The melt's height is fixed by an assumed volume for each oxide, which the added thickness mostly repeats.", "note": "This is one small glass. Its step scatters from glass to glass by 0.6 to 1.2 V, depending on the layer, so only the mean of many is a prediction. A state's shares are as our DFT code divides it among the atoms, and another division would give other shares.", "caution": "Some of these results are doubtful; see the notes after them.", "zero_of_the_shifts": "The blank only adds HfO₂ to HfO₂, which should shift nothing, yet its vacuum step lies 0.26 ± 0.05 V from that of the stack with no layer, for an unknown cause. So the zero of these shifts is unsure by about that much, and those from the blank were mostly more negative than the measured ones. This layer's mean shift is negative from the blank and positive from the stack with no layer, so the calculation doesn't show which way it moves a threshold.", "threshold_shift_of_all_cells_V": {"mean": -0.193, "standard_error": 0.067, "cells": 126, "mean_from_the_stack_with_no_layer": 0.059}, "r2SCAN": {"vacuum_step_hafnia_less_silica_eV": -1.564, "slab_gap_eV": 3.378, "highest_filled_state_shares": {"Si": 0.0, "O": 0.96, "Hf": 0.03, "Ho": 0.0, "In": 0.01}, "lowest_empty_state_shares": {"Si": 0.01, "O": 0.58, "Hf": 0.08, "Ho": 0.01, "In": 0.32}, "threshold_shift_V": -0.214, "largest_force_left_eV_per_angstrom": 0.085, "dopants": {"Ho": {"effective_coordination_number": 4.47, "oxygen_bond_angstrom": 2.206, "share_of_its_oxygens_on_Si": 0.67, "share_of_its_oxygens_on_Hf": 0.33}, "In": {"effective_coordination_number": 4.74, "oxygen_bond_angstrom": 2.107, "share_of_its_oxygens_on_Si": 0.2, "share_of_its_oxygens_on_Hf": 0.75}}, "Si_O_Si_bridges": 42, "oxygens_on_one_Si": 12, "O_O_bonds": 0}, "structure_from_the_learned_potentials": {"cell_angstrom": [10.5, 10.5, 29.0], "elements": "Si O O Si O O O O O O O O O O Si O O O O Si O Si O Si O O O Si O O Si O Si Si O O O O O Si O O Si Si Si Si Si O O O O O O Si Si O O O Si Si Si Si O O O O O O Si Si O O O O O Hf O O Hf Hf O O O Hf Hf O Hf O Hf O O Hf O O O O O O O O O O Hf Hf O Hf O Hf Hf Hf O O Hf O O O O O O O O Hf O O O O O O Hf O O Hf O Hf Hf O Hf O Hf Hf Hf O O O Ho O O O O In Ho In O In O O O O O O In In In O", "tags": "01100000110010110111111101010010011001101110101111100110110000110000011012222112121222122211122222122121112111112111221112112121122211112221212211111111111111111111", "positions_angstrom": [[5.218, 5.362, 7.998], [1.033, 4.775, 12.485], [7.868, 3.822, 9.198], [4.324, 3.213, 6.109], [1.137, 1.319, 5.925], [6.629, 0.207, 6.128], [0.399, 10.289, 8.079], [4.559, 6.758, 7.439], [0.53, 7.017, 11.614], [2.052, 2.505, 10.503], [2.836, 3.386, 5.467], [2.194, 7.564, 6.655], [1.149, 8.7, 9.869], [7.838, 1.337, 8.245], [1.415, 3.367, 9.301], [9.679, 5.414, 10.323], [4.456, 1.588, 6.238], [9.042, 9.04, 9.717], [7.21, 6.56, 10.907], [1.01, 5.102, 14.085], [5.205, 5.438, 9.585], [4.315, 9.89, 9.445], [3.406, 0.41, 10.303], [5.784, 2.772, 11.683], [0.028, 6.51, 5.507], [9.595, 1.659, 12.994], [10.154, 7.907, 7.66], [1.261, 8.473, 11.443], [5.563, 3.87, 5.233], [4.366, 4.037, 7.532], [1.56, 8.108, 15.477], [4.326, 9.26, 6.287], [7.028, 4.199, 5.935], [9.315, 4.501, 9.006], [0.254, 9.388, 12.319], [3.38, 8.829, 8.651], [7.637, 2.713, 6.143], [5.098, 9.041, 10.623], [4.316, 2.154, 12.089], [1.472, 2.885, 6.204], [4.797, 6.708, 11.922], [7.886, 10.202, 12.396], [4.425, 8.29, 11.932], [0.607, 7.782, 6.337], [0.643, 5.486, 11.061], [0.201, 0.11, 6.458], [8.248, 1.269, 12.193], [5.83, 4.374, 11.857], [0.668, 1.607, 15.519], [6.935, 2.161, 12.65], [4.865, 8.92, 13.351], [1.792, 2.91, 7.795], [9.182, 0.542, 6.146], [5.846, 5.792, 11.03], [7.585, 2.248, 9.523], [9.522, 5.233, 7.556], [6.072, 2.285, 10.151], [1.654, 4.917, 9.896], [10.381, 8.952, 8.892], [7.81, 1.194, 6.643], [5.103, 0.162, 6.679], [3.623, 8.076, 7.226], [10.311, 3.232, 9.192], [8.545, 1.64, 10.654], [5.194, 0.178, 8.287], [0.514, 9.245, 5.623], [6.644, 5.122, 7.23], [0.252, 3.848, 5.731], [9.777, 5.136, 5.969], [2.96, 1.518, 11.382], [1.519, 6.67, 14.556], [8.309, 4.967, 5.247], [0.255, 10.013, 20.012], [5.48, 8.354, 21.942], [5.482, 5.635, 21.758], [1.984, 6.89, 23.339], [1.983, 5.636, 21.758], [3.95, 6.139, 18.2], [7.381, 8.41, 18.034], [5.478, 1.634, 23.331], [9.446, 1.839, 18.413], [3.729, 0.341, 23.696], [3.672, 9.508, 20.083], [7.23, 9.472, 22.228], [0.231, 4.227, 22.245], [1.978, 3.109, 21.949], [2.2, 0.517, 19.579], [7.227, 2.782, 23.765], [8.977, 1.634, 23.334], [8.98, 3.113, 21.953], [1.826, 9.484, 14.672], [3.456, 8.115, 18.393], [4.203, 1.475, 19.435], [7.229, 8.036, 23.762], [1.974, 0.386, 21.744], [8.984, 5.64, 21.764], [8.977, 0.387, 21.745], [1.982, 8.356, 21.941], [9.252, 4.685, 17.74], [0.228, 2.781, 23.767], [5.479, 0.383, 21.744], [5.359, 8.67, 18.411], [3.73, 4.224, 22.238], [2.082, 5.167, 19.466], [7.12, 6.457, 18.485], [0.236, 8.535, 18.474], [3.732, 8.038, 23.76], [8.67, 0.6, 19.622], [5.525, 3.112, 19.691], [0.352, 0.353, 13.754], [6.89, 1.619, 19.978], [9.278, 7.38, 19.118], [5.481, 6.888, 23.34], [9.356, 10.156, 14.95], [2.055, 9.633, 18.116], [3.74, 4.156, 20.124], [7.227, 0.34, 23.701], [3.734, 5.593, 23.713], [1.734, 1.896, 18.317], [0.341, 8.068, 16.51], [0.235, 4.645, 20.066], [3.731, 9.473, 22.224], [4.808, 5.759, 15.472], [5.628, 3.406, 17.707], [7.231, 5.593, 23.718], [2.798, 8.44, 11.882], [8.981, 8.359, 21.95], [7.965, 2.341, 15.923], [8.799, 5.443, 19.482], [5.481, 3.108, 21.946], [0.238, 5.594, 23.721], [1.977, 1.634, 23.332], [6.974, 8.249, 16.112], [5.558, 10.46, 19.558], [8.758, 4.17, 15.967], [5.877, 0.43, 14.866], [0.232, 9.474, 22.226], [0.226, 0.34, 23.701], [8.983, 6.891, 23.346], [2.079, 2.592, 16.524], [7.23, 4.227, 22.243], [1.989, 4.439, 17.551], [3.728, 2.782, 23.762], [0.235, 8.037, 23.76], [3.824, 0.164, 14.248], [7.325, 9.461, 20.067], [6.654, 0.267, 17.831], [7.261, 5.295, 15.7], [7.618, 7.738, 13.481], [7.383, 9.603, 14.414], [8.53, 8.117, 11.529], [6.283, 6.799, 14.579], [10.043, 4.833, 14.641], [2.943, 5.702, 16.201], [2.227, 0.943, 12.728], [3.752, 1.714, 15.955], [2.945, 7.84, 16.351], [2.092, 4.184, 14.909], [7.188, 4.294, 20.111], [9.072, 9.718, 17.964], [5.815, 5.447, 17.32], [9.38, 0.915, 16.593], [5.964, 1.707, 16.463], [1.732, 7.15, 19.131]]}, "structure_after_r2SCAN": {"cell_angstrom": [10.5, 10.5, 29.0], "elements": "Si O O Si O O O O O O O O O O Si O O O O Si O Si O Si O O O Si O O Si O Si Si O O O O O Si O O Si Si Si Si Si O O O O O O Si Si O O O Si Si Si Si O O O O O O Si Si O O O O O Hf O O Hf Hf O O O Hf Hf O Hf O Hf O O Hf O O O O O O O O O O Hf Hf O Hf O Hf Hf Hf O O Hf O O O O O O O O Hf O O O O O O Hf O O Hf O Hf Hf O Hf O Hf Hf Hf O O O Ho O O O O In Ho In O In O O O O O O In In In O", "tags": "01100000110010110111111101010010011001101110101111100110110000110000011012222112121222122211122222122121112111112111221112112121122211112221212211111111111111111111", "positions_angstrom": [[5.218, 5.362, 7.998], [1.038, 4.637, 12.389], [7.876, 3.811, 9.218], [4.324, 3.213, 6.109], [1.137, 1.319, 5.925], [6.629, 0.207, 6.128], [0.399, 10.289, 8.079], [4.559, 6.758, 7.439], [0.626, 6.938, 11.602], [2.043, 2.45, 10.489], [2.836, 3.386, 5.467], [2.194, 7.564, 6.655], [1.16, 8.641, 9.833], [7.838, 1.337, 8.245], [1.418, 3.333, 9.296], [9.708, 5.431, 10.289], [4.456, 1.588, 6.238], [9.052, 9.042, 9.726], [7.248, 6.505, 10.82], [1.034, 4.944, 13.989], [5.2, 5.379, 9.583], [4.34, 9.87, 9.439], [3.46, 0.376, 10.342], [5.798, 2.731, 11.685], [0.028, 6.51, 5.507], [9.57, 1.54, 12.996], [10.154, 7.907, 7.66], [1.306, 8.405, 11.399], [5.563, 3.87, 5.233], [4.366, 4.037, 7.532], [1.598, 7.916, 15.365], [4.326, 9.26, 6.287], [7.028, 4.199, 5.935], [9.317, 4.492, 8.997], [0.28, 9.3, 12.266], [3.38, 8.829, 8.651], [7.637, 2.713, 6.143], [5.142, 8.979, 10.569], [4.304, 2.179, 12.078], [1.472, 2.885, 6.204], [4.839, 6.643, 11.885], [7.896, 10.082, 12.335], [4.473, 8.225, 11.872], [0.607, 7.782, 6.337], [0.679, 5.429, 11.013], [0.201, 0.11, 6.458], [8.231, 1.161, 12.172], [5.921, 4.335, 11.864], [0.649, 1.448, 15.476], [6.914, 2.045, 12.646], [4.915, 8.84, 13.287], [1.792, 2.91, 7.795], [9.182, 0.542, 6.146], [5.893, 5.732, 10.998], [7.591, 2.234, 9.53], [9.522, 5.233, 7.556], [6.077, 2.262, 10.149], [1.687, 4.885, 9.842], [10.381, 8.952, 8.892], [7.81, 1.194, 6.643], [5.103, 0.162, 6.679], [3.623, 8.076, 7.226], [10.31, 3.222, 9.203], [8.542, 1.609, 10.657], [5.194, 0.178, 8.287], [0.514, 9.245, 5.623], [6.644, 5.122, 7.23], [0.252, 3.848, 5.731], [9.777, 5.136, 5.969], [2.97, 1.496, 11.386], [1.549, 6.508, 14.417], [8.309, 4.967, 5.247], [0.303, 9.722, 19.906], [5.511, 8.062, 21.822], [5.512, 5.343, 21.638], [2.014, 6.598, 23.22], [2.013, 5.344, 21.638], [3.994, 5.898, 18.066], [7.415, 8.138, 17.925], [5.509, 1.342, 23.211], [9.521, 1.565, 18.362], [3.759, 0.049, 23.576], [3.7, 9.227, 19.967], [7.26, 9.18, 22.108], [0.261, 3.935, 22.126], [2.008, 2.817, 21.829], [2.228, 0.243, 19.464], [7.257, 2.49, 23.646], [9.008, 1.342, 23.214], [9.01, 2.821, 21.833], [1.849, 9.321, 14.604], [3.491, 7.862, 18.269], [4.237, 1.198, 19.319], [7.26, 7.744, 23.642], [2.004, 0.094, 21.625], [9.015, 5.349, 21.644], [9.007, 0.095, 21.625], [2.013, 8.064, 21.822], [9.262, 4.397, 17.603], [0.258, 2.489, 23.647], [5.509, 0.092, 21.624], [5.392, 8.423, 18.276], [3.76, 3.932, 22.118], [2.102, 4.917, 19.368], [7.156, 6.197, 18.384], [0.268, 8.271, 18.366], [3.762, 7.746, 23.641], [8.675, 0.338, 19.527], [5.542, 2.848, 19.583], [0.345, 0.236, 13.711], [6.907, 1.344, 19.885], [9.351, 7.072, 18.995], [5.512, 6.596, 23.221], [9.364, 9.954, 14.859], [2.092, 9.384, 17.992], [3.762, 3.889, 20.006], [7.257, 0.048, 23.581], [3.764, 5.301, 23.593], [1.792, 1.661, 18.236], [0.382, 7.832, 16.399], [0.267, 4.358, 19.944], [3.762, 9.181, 22.104], [4.844, 5.548, 15.342], [5.627, 3.174, 17.61], [7.262, 5.301, 23.598], [2.847, 8.404, 11.826], [9.012, 8.067, 21.83], [7.981, 2.103, 15.836], [8.833, 5.148, 19.354], [5.511, 2.816, 21.826], [0.269, 5.302, 23.601], [2.007, 1.342, 23.213], [7.004, 8.003, 16.006], [5.585, 10.189, 19.442], [8.797, 3.921, 15.818], [5.86, 0.224, 14.819], [0.262, 9.183, 22.106], [0.256, 0.048, 23.581], [9.014, 6.599, 23.226], [2.088, 2.393, 16.457], [7.26, 3.935, 22.123], [2.004, 4.228, 17.446], [3.758, 2.49, 23.642], [0.266, 7.745, 23.64], [3.808, 0.002, 14.187], [7.356, 9.175, 19.945], [6.72, 0.028, 17.736], [7.296, 5.043, 15.588], [7.638, 7.579, 13.386], [7.365, 9.424, 14.337], [8.584, 8.012, 11.481], [6.349, 6.56, 14.471], [10.062, 4.687, 14.531], [2.984, 5.485, 16.082], [2.239, 0.879, 12.717], [3.741, 1.507, 15.872], [2.983, 7.621, 16.23], [2.101, 4.003, 14.8], [7.217, 4.012, 19.986], [9.103, 9.445, 17.867], [5.85, 5.203, 17.202], [9.372, 0.678, 16.531], [5.99, 1.491, 16.39], [1.778, 6.899, 19.028]]}, "notes_on_the_results": {"known_limit": "Where our DFT code holds a lanthanide's 4f shell in the core, it uses pslibrary's PAW files with an added f projector. That projector was set by agreement with VASP, so a repeat in VASP isn't wholly independent. "}, "run_times": ["melt and quench of 2 cells with the learned potential PET-MAD, 64 runs (164 atoms): 1,989 to 6,169 s each on 4 vCPUs (AMD EPYC, Intel Xeon).", "r²SCAN relaxation in our DFT code, 128 runs (164 atoms): 141 to 1,187 s each on 16 vCPUs (AMD EPYC, Intel Xeon).", "HSE06 single point in our DFT code, 4 runs (164 atoms): 423 to 1,317 s each on 16 vCPUs (AMD EPYC, Intel Xeon)."]}